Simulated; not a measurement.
{"formula": "ErAuSn", "space_group": "F-43m", "property": "second-order optical susceptibility", "method": {"name": "r²SCAN perturbation theory to third order, for the electrons at low frequency with the ions held", "program": "Our DFT code, with our own scripts for the figures over directions", "known_error": "The error of these figures isn't known, since our tests against measurement counted no such run."}, "notes": ["The response has local fields but no excitons, and keeps r²SCAN's own gap, which is about 0.1 eV on its k-mesh, though a mesh can miss the band edges.", "A direction in square brackets is a lattice vector's.", "The remaining notes are on the crystal's structure and ground state.", "Er is calculated as trivalent, with its 4f electrons held in the core, so their moment and levels are left out. Its PAW file is pslibrary's, regenerated with an added f projector that was set by agreement with VASP.", "In an intermetallic compound, boride, carbide or silicide of a transition metal, the gap in r²SCAN can be too wide as well as too narrow.", "With spin–orbit coupling a gap in r²SCAN is usually too narrow, so it needn't be nearer the real one than the gap without.", "The ground state's values with spin–orbit coupling are our DFT code's without it, plus the changes that VASP finds in r²SCAN, since our DFT code can't add it with our PAW files that hold 4f electrons in the core."], "caution": "Some of these results are doubtful; see the notes after them.", "structure": {"cell": {"a": 6.639}, "sites": [["Er", "4a", 0, 0, 0], ["Au", "4c", 0.25, 0.25, 0.25], ["Sn", "4b", 0.5, 0.5, 0.5]], "relaxed_in": "r²SCAN", "starting_structure": "a measured one from the Crystallography Open Database"}, "values": {"powder_d_pm_per_V": null, "largest_d_with_pump_and_harmonic_polarised_alike_pm_per_V": null}, "ground_state": {"method": "r²SCAN", "program": "our DFT code", "energy_above_hull_meV_per_atom": 0, "magnetic_order_without_4f_moments": "none"}, "notes_on_the_results": {"notes": ["This run failed a check, so its figures are only in these notes, as calculated, and aren't given as values. In r²SCAN the gap is only 0.12 eV, under our limit of 0.3 eV, below which a response of third order may be far off.", "d = χ⁽²⁾/2 in pm/V, with x, y and z along a, b and c: d₁₄ = −586, and symmetry gives the rest.", "Kurtz and Perry's root mean square over orientations, as for a powder, is 496 pm/V. With the pump and its harmonic polarised alike, d reaches 677 pm/V, along [111].", "The electrons' refractive index at low frequency is 4.396. Miller's ratio, the powder's d over the cube of the mean susceptibility of 18.3, is 0.081 pm/V. The run bounds its own numerical error at 8.27 pm/V in an entry of d.", "Spin–orbit coupling, which this response leaves out, closes the crystal's calculated gap, and if it closes the real one these values don't hold."]}, "run_times": {"this_property": ["Our DFT code, r²SCAN DFPT Raman tensors and χ⁽²⁾ with their ground state (3 atoms, 5×5×5 k-mesh, 8×8×8 non-uniform k-mesh for the field's response in a reduced basis): 2.1 min on 16 vCPUs (AMD EPYC)."]}}